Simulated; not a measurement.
{"formula": "CsScUSe5", "space_group": "Cmcm", "property": "magnetic ordering temperature, exchange couplings and magnons", "method": {"name": "r²SCAN linear response, with a classical Monte Carlo", "program": "The DFT code and UppASD 6.0.2", "known_error": "Our tests had too few crystals with such spins to give its error."}, "notes": ["These values belong to the calculated collinear order, which may well not be the real one, and another order would have others.", "The spins are turned slightly, with all the electrons free to relax, and the energy is mapped on E = −Σ J e·e over pairs of unit vectors, so a positive J favours parallel spins.", "The response is on a k-mesh of 36 points, with 332 empty bands and a smearing of 0.05 eV.", "The Curie–Weiss temperature is much rougher than an ordering temperature, and can have the wrong sign where couplings compete.", "With the same couplings, quantum spins S would have mean-field and Curie–Weiss temperatures (S + 1)/S times as large as these classical ones.", "The remaining notes are on the crystal's structure and ground state.", "A partly filled 5f shell has several states in r²SCAN, and a calculation can end in one that is up to 0.1 eV per atom above the lowest, with another gap and another ranking of the magnetic orders.", "The ground state's moments on uranium are the spins alone, without the orbital moments that spin–orbit coupling brings. The real moments on uranium, and their order, may be quite different, or they may vanish.", "r²SCAN puts the filled 5f levels of uranium too high and the empty ones too low, so the real gap may be much wider than r²SCAN's.", "r²SCAN+rVV10 can choose the wrong magnetic order, or give one to a crystal that really has none."], "caution": "Some of these results are doubtful; see the notes after them.", "values": {"neel_temperature_K": null}, "structure": {"cell": {"a": 4.016, "b": 21.453, "c": 10.66}, "sites": [["Cs", "4c", 0, 0.1605, 0.25], ["Sc", "4a", 0, 0, 0], ["U", "4c", 0, 0.382, 0.25], ["Se", "4c", 0, 0.9794, 0.25], ["Se", "8f", 0, 0.2018, 0.6391], ["Se", "8f", 0, 0.4152, 0.5162]], "relaxed_in": "r²SCAN+rVV10", "starting_structure": "a calculated one from the Materials Project"}, "ground_state": {"method": "r²SCAN+rVV10", "program": "dft", "energy_above_hull_meV_per_atom": 0, "magnetic_order": "antiferromagnetic"}, "notes_on_the_results": {"notes": ["Because of the f moments of U, none of the figures below is given as a value.", "In this calculation it is an insulator. Its spins are U 1.99 μB, with what they induce around them. Spin–orbit coupling is left out, and the functional describes the f moments of U badly, so what follows may be far from the truth.", "The chief couplings in meV, each with the first atom's number of such neighbours and how their spins lie: U–U +1.74 (2 at 4.02 Å, opposed), −0.08 (2 at 8.03 Å, parallel), +0.02 (4 at 8.03 Å, half opposed), −0.13 (4 at 8.38 Å, opposed).", "All of one atom's couplings add up to: U −3.13 meV. In such a sum each counts as positive where it favours this order. The model fades them out between 7 and 14 Å, and each sum is of the faded ones, though the chief couplings are given whole. In the model, parallel spins lie 3.0 meV per spin below this order, with the structure held.", "Cooled in UppASD, the model ends in another collinear order, 3.5 meV per spin below this order. In that state the U–U pairs at 4.02 Å that are opposed in this order have a mean cosine of +1.00, and the U–U pairs at 8.03 Å that are opposed in this order have a mean cosine of +1.00.", "In a classical Monte Carlo (UppASD) the cooled state orders at 5.9 K, against 15 K in mean field. That state isn't the collinear order that was calculated. Couplings from small turns may not hold so far from the calculated order, so they suggest only that turning some spins would lower it. The Curie–Weiss temperature is +11 K.", "In our tests this response put near neighbours' couplings up to about 4 meV too far in favour of the order that it started from. With couplings as weak as these, that can decide whether the order is stable, and raise its temperature and its magnons' energies and speeds."]}, "run_times": {"this_property": ["r²SCAN single point (32 atoms, 24 k-points, spin-polarised, light settings): 68 s on 16 vCPUs (AMD EPYC).", "r²SCAN single point with exchange couplings (32 atoms, 36 k-points, spin-polarised): 10 min on 32 vCPUs (AMD EPYC).", "UppASD, classical Heisenberg Monte Carlo temperature scan with the model's ground state (4 spins and 92 couplings per cell, supercells of some thousands of spins): 30 s on 16 vCPUs (AMD EPYC).", "Together these used 5.9 vCPU-hours."]}}